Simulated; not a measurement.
{"formula": "TaCl3", "space_group": "C2/m", "property": "an error bar on a formation energy", "method": {"name": "BEEF-vdW's ensemble, starting from the crystal as relaxed in r²SCAN+rVV10", "program": "VASP 6.6.1", "settings": {"compare": "elements"}, "run_in": "BEEF-vdW", "as_run": ["Energies in BEEF-vdW, by VASP. Each spread is one standard deviation over its ensemble of functionals, with the structures and densities held.", "The crystal was relaxed again in BEEF-vdW, without spin, as its ground state had no moments, and its volume grew by 9.8%."], "by_quantity": ["formation energy: BEEF-vdW, with its ensemble's spread"], "in_general": "The crystal, its elements and competing phases are relaxed in BEEF-vdW, which has an ensemble of variants (Wellendorff et al., 2012). All variants are GGAs with the same dispersion, so their spread misses shared errors. Of our 124 nonmagnetic compounds, 65% had a measured enthalpy within one spread. BEEF-vdW's formation enthalpies averaged 0.18 eV per atom too shallow for insulators, 0.12 for carbides, nitrides and borides, and about right for intermetallics. VASP gives the energies, their parts, forces and stresses, and ASE makes the ensemble's members from the parts. Our own scripts step the structures to their minima, take differences between phases, and work out the members' spread and shares.", "caveats": ["We have no measured structure of TaCl₃. This layered one is hypothetical, and may not be the solid that was measured."]}, "notes": ["Energies in BEEF-vdW, by VASP. Each spread is one standard deviation over its ensemble of functionals, with the structures and densities held.", "It wasn't set against any competing phase."], "caution": "Some of these results are doubtful; see the notes after them.", "values": {"formation_energy_in_BEEF-vdW_in_eV_per_atom": "-1.273 (relaxed again to a volume 10% larger than its ground state's)", "spread_of_the_formation_energy_over_BEEF-vdW's_ensemble_in_eV_per_atom": "0.189 (relaxed again to a volume 10% larger than its ground state's)"}, "structure": {"cell": {"a": 6.142, "b": 9.821, "c": 6.362, "beta": 106.49}, "sites": [["Ta", "4g", 0, 0.1328, 0], ["Cl", "4i", 0.2571, 0, 0.2802], ["Cl", "8j", 0.2377, 0.3311, 0.2212]], "relaxed_in": "r²SCAN+rVV10", "starting_structure": "a calculated one from the Alexandria database"}, "notes_on_the_results": {"notes": ["The crystal was relaxed again in BEEF-vdW, without spin, as its ground state had no moments, and its volume grew by 9.8%.", "Formation energy: −1.273 eV per atom, with a spread of 0.189, from bcc Ta (space group Im-3m) and Cl₂ molecules.", "In BEEF-vdW the crystal relaxed again to a volume 10% larger than its ground state's. So a difference from a value for the ground state's structure may be partly the structure's."], "on_the_method": {"uncertainty_of_the_calculation": {"formation energy": "0.19 eV per atom"}}}, "run_times": {"this_calculation": ["VASP, BEEF-vdW single point, 2 runs (8 atoms): 21 s (24 k-points, light settings) and 1.9 min (128 k-points) on 16 vCPUs.", "The learned potential PET-OMat, finite-difference Hessian to precondition DFT's relaxation, 2 runs (8 atoms): 11 to 12 s each on 4 vCPUs (AMD EPYC).", "VASP, BEEF-vdW relaxation, 2 runs (8 atoms): 3.2 min (100 k-points, 3 steps) and 5.7 min (60 k-points, 6 steps) on 16 vCPUs (AMD EPYC).", "VASP, BEEF-vdW single point with its error ensemble, 3 runs: from 25 s (1 atom, 19×19×19 k-mesh) to 2.6 min (2 atoms, 1 k-point) on 16 vCPUs, summing to 4.5 min.", "Together these used 4.2 vCPU-hours."]}}